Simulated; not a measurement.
{"formula": "PtGaO2", "space_group": "R-3m", "property": "electric field gradients and quadrupole couplings", "method": {"name": "r²SCAN", "program": "dft", "known_error": "In our tests on 74 crystals, 83 quadrupole couplings of various elements lay typically 10% from the measured ones, and within 25% four times in five, though small ones can be far off."}, "notes": ["The gradients are for atoms at rest. Vzz is the tensor's principal value of largest size. A coupling is the size of eQVzz/h, for the isotope's tabulated quadrupole moment Q (Stone, IAEA, INDC(NDS)-0833, 2021).", "Spin–orbit coupling is left out, which can move the gradients at and beside Pt. In our tests it moved some heavy elements' by next to nothing, and Bi's in Bi₂Se₃ by over half."], "caution": "Some of these results are doubtful; see the notes after them.", "values": {"sites": {"Pt": {"Vzz_1e21_V_per_m2": null}, "Ga": {"Vzz_1e21_V_per_m2": 2.38, "asymmetry": 0.0, "Vzz_axis": "along c", "isotope": "69Ga", "quadrupole_coupling_size_MHz": 9.85, "highest_NQR_line_MHz": 4.93}, "O": {"Vzz_1e21_V_per_m2": 5.92, "asymmetry": 0.0, "isotope": "17O", "quadrupole_coupling_size_MHz": 3.66, "highest_NQR_line_MHz": 1.1}}}, "structure": {"cell": {"a": 2.912, "c": 18.305}, "sites": [["Pt", "3a", 0, 0, 0], ["Ga", "3b", 0, 0, 0.5], ["O", "6c", 0, 0, 0.1111]], "relaxed_in": "r²SCAN", "starting_structure": "a calculated one from the Alexandria database"}, "ground_state": {"method": "r²SCAN", "program": "dft", "energy_above_hull_meV_per_atom": 32, "magnetic_order": "none"}, "notes_on_the_results": {"notes": ["In 10²¹ V/m², Vzz comes out as +7.95 (asymmetry 0.00) at Pt. That isn't given as a value, since it's what is left of large parts that cancel, on which our codes have disagreed.", "By Löwdin's projections, Ga's p orbital along the axis of Vzz holds 0.45 electrons, and the two across it 0.43 each on average. These counts move charge from anions to cations, so they compare only between sites with like neighbours, and to about 0.03 electron. In our tests an imbalance of under 0.2 electron followed the gradient poorly.", "At O, a coarser mesh of k-points may change the gradient by up to a quarter, or by 0.04 × 10²¹ V/m² where it is small."]}, "run_times": {"this_property": ["r²SCAN single point with electric field gradients, 2 runs (4 atoms): 8 s (10,976 k-points) and 16 s (25,600 k-points) on 16 vCPUs (AMD EPYC).", "r²SCAN single point (4 atoms, 6,125 k-points): 19 s on 4 vCPUs (AMD EPYC).", "Together these used 7.7 vCPU-minutes."]}}